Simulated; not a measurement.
{"formula": "BaGaON", "space_group": "Pca2_1", "property": "effective masses", "method": {"name": "r²SCAN without spin–orbit coupling or phonons, as the bare bands' conductivity masses, averaged over each edge's carriers at 300 K", "program": "The DFT code and BoltzTraP2 26.3.1", "known_error": "In our tests against HSE06 with spin–orbit coupling, r²SCAN's mean masses were 8% off for the electrons of 12 semiconductors and 13% off for the holes of nine, which were mostly too light."}, "notes": ["A carrier's mass is the harmonic mean over directions.", "The distance to the next band is the least at one k-point, among the states within 0.1 eV of the edge.", "Coordinates of k are in the reciprocal axes of the conventional cell.", "The remaining notes are on the crystal's structure and ground state.", "The gap in r²SCAN is typically 20 to 30% too narrow, by our tests."], "values": {"electron_mass_mₑ": 1.6, "electron_masses_by_direction_mₑ": {"along a": 0.74, "along c": 2.2, "along b": 26}, "electron_density_of_states_mass_mₑ": 3.2, "effective_density_of_conduction_states_at_300_K_per_cm3": 1.5e+20, "conduction_bottom_at": "zone-boundary point k = (0, 0.5, 0)", "distance_to_the_next_conduction_band_eV": 0.23, "hole_mass_mₑ": 0.89, "hole_masses_by_direction_mₑ": {"along a": 0.36, "along c": 2.4, "along b": 4.8}, "hole_density_of_states_mass_mₑ": 1.4, "effective_density_of_valence_states_at_300_K_per_cm3": 4.3e+19, "valence_top_at": "Γ", "distance_to_the_next_valence_band_eV": 0.27}, "structure": {"cell": {"a": 6.046, "b": 7.736, "c": 5.535}, "sites": [["Ba", "4a", 0.0428, 0.1783, 0], ["Ga", "4a", 0.0909, 0.5874, 0.0031], ["O", "4a", 0.0372, 0.8357, 0.0093], ["N", "4a", 0.1438, 0.5227, 0.6744]], "relaxed_in": "r²SCAN", "starting_structure": "a calculated one from the Open Quantum Materials Database"}, "ground_state": {"method": "r²SCAN", "program": "dft", "energy_above_hull_meV_per_atom": 68, "magnetic_order": "none"}, "run_times": {"this_property": ["r²SCAN single point with band energies (16 atoms, 36 k-points, bands at 45 k-points): 28 s on 4 vCPUs (AMD EPYC).", "r²SCAN single point with band energies, 5 runs (16 atoms, 36 k-points): from 17 s (bands at 247 k-points) to 24 s (bands at 320 k-points) on 16 vCPUs (AMD EPYC), summing to 1.7 min.", "BoltzTraP2, band interpolation and Boltzmann transport (16 atoms, 5 bands, 624 irreducible k-points): 21 s on 4 vCPUs (AMD EPYC).", "Together these used 30 vCPU-minutes."]}}